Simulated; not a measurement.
{"formula": "NiPdCl6", "space_group": "P-31c", "property": "refractive index and optical absorption", "method": {"name": "r²SCAN+U+rVV10 by independent particles, moved to HSE06's gap, without excitons, local fields, phonons or spin–orbit coupling", "program": "dft", "known_error": "We have no test on magnets, and in our tests on 54 other crystals with direct gaps over 1.2 eV, it missed the refractive index measured below the gap by 3% on average."}, "notes": ["In a magnet one shift for all transitions is crude, and those within an ion's own shell, which colour many such crystals, are missing. Local fields would lower the index and the absorption most for light polarised perpendicular to its layers. In our tests on four layered semiconductors, that index less the one within the layers was 0.2 to 0.6 too high, so a large birefringence may be half the real one, and a small one many times too small or of the wrong sign.", "The onsets share the error of HSE06's gap. In our tests on 44 magnetic insulators of 3d metals, HSE06 missed the measured gap, mostly an edge of absorption, by 0.7 eV on average, and was usually too wide.", "Coordinates of k are in the reciprocal axes of the conventional cell.", "The remaining notes are on the crystal's structure and ground state.", "In our tests on five chlorides and bromides, the gap in r²SCAN with a U was up to 1.5 eV too narrow.", "r²SCAN+U+rVV10 can choose the wrong magnetic order, or give one to a crystal that really has none."], "structure": {"cell": {"a": 5.991, "c": 11.254}, "sites": [["Ni", "2a", 0, 0, 0.25], ["Pd", "2c", "1/3", "2/3", 0.25], ["Cl", "12i", 0.0218, 0.342, 0.1312]], "relaxed_in": "r²SCAN+U+rVV10 (U = 2.4 eV on Ni)", "starting_structure": "a guess, made by putting other elements into another crystal's structure, and relaxing or resizing it with learned potentials"}, "values": {"refractive_index_at_long_wavelengths": 2.36, "electronic_permittivity": 5.58, "refractive_index_at_589_nm": 2.69, "refractive_index_at_589_nm_by_polarisation": {"across c": 2.72, "along c": 2.62}, "birefringence_at_long_wavelengths": 0.074, "birefringence_at_589_nm": 0.104, "abbe_number": null, "onset_of_direct_absorption_at_1_per_μm_eV": 2.55, "onset_above_band_gap_eV": 0.11, "onset_of_direct_absorption_at_10_per_μm_eV": 2.73, "direct_absorption_at_589_nm_per_μm": 0, "efficiency_of_an_ideal_solar_cell_0.5_μm_thick_by_direct_absorption_percent": 11.5}, "ground_state": {"method": "r²SCAN+U+rVV10", "program": "dft", "energy_above_hull_meV_per_atom": 0, "magnetic_order": "antiferromagnetic"}, "notes_on_the_results": {"notes": ["Every transition is moved up by 0.92 eV, which makes the least direct gap 2.48 eV, as in HSE06. The band gap in HSE06 is 2.44 eV, and without phonons nothing is absorbed between the two.", "The transition across r²SCAN+U+rVV10's least direct gap, at a point near k = (0.67, −0.33, 0.49), is weak: its Kane energy 2|p|²/m is 0.01 eV, as a mean over polarisations (0.02 across c and 0.00 along c). The first transition at that point whose mean Kane energy is 1 eV or more lies 2.90 eV higher.", "The polarisations' onsets lie close together: their spread, from where one reaches 1 per μm to where all do, is 0.02 eV.", "Up to 9 eV, the mean ε₂, smoothed by 0.1 eV, has 5 peaks, of which the lowest in energy and the most prominent are 9.3 at 3.0 eV, 6.9 at 4.0 eV, 4.8 at 4.7 eV and 4.8 at 5.7 eV.", "The mean index rises by 0.5622 from 656 to 486 nm, for an Abbe number of 3.0, which doesn't count, since the crystal absorbs at or near those wavelengths.", "Sunlight (AM1.5G) offers 7.0 mA/cm² above the band gap of 2.44 eV, of which a film 500 nm thick on a mirror, with no reflection at its front, absorbs 5.9. With only the radiative loss of a perfect absorber with that gap, a film's efficiency would be 11.5%.", "The remaining notes are on the crystal's structure and ground state.", "The crystal's relaxation began in space group C2/c with 16 atoms in the primitive cell, and ended within 0.03 Å of the higher symmetry of space group P-31c."]}, "run_times": {"this_property": ["HSE06 single point with band energies (16 atoms, 24 k-points, bands at 7 k-points, spin-polarised): 99 s on 16 vCPUs (AMD EPYC).", "r²SCAN+U+rVV10 single point with independent-particle optics (16 atoms, 120 k-points, 60-point k-mesh for the optics, 164 bands, k·p interpolation between the k-points, spin-polarised): 74 s on 16 vCPUs (AMD EPYC).", "r²SCAN+U+rVV10 single point with independent-particle optics (16 atoms, 120 k-points, 1 k-point for the optics, 47 empty bands, spin-polarised): 73 s on 16 vCPUs (AMD EPYC).", "Together these used 66 vCPU-minutes."]}}